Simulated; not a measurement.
{"formula": "Eu3Co2In15", "space_group": "P4/mbm", "property": "magnetic ground state among collinear orders", "method": {"name": "r²SCAN", "program": "dft", "known_error": "On metals of V to Ni other than oxides and halides in our tests, it told rightly whether a magnet has a net moment or is an antiferromagnet in 82 of 96, made strong magnets' net moments 14% too large on average, and gave moments to 13 of 22 that have no magnetic order. Its competing phases and elements may have used any of our builds. Put on one zero, their energies agreed within 0.13 meV per atom in nine of ten, but about one magnetic run in fifty ended in another state."}, "notes": ["The moments are spins alone, and a site's is that within a sphere whose radius is about 0.4 of its atom's shortest bond.", "A label such as Eu1 counts that element's sites, in the structure's order.", "r²SCAN puts Eu's filled 4f levels too high, which narrows the gap of a compound of divalent Eu or closes it, and its volume can be 5% too small. r²SCAN puts the magnetic metals Cr, Fe and Co too low in energy beside many of their compounds, so one that has been made can seem unstable, most of all where that element is among its competing phases.", "Plain r²SCAN's moments in the antiferromagnetic metals that we tested were about right where the measured ones are large, but 1 to 2 μB too high where those are about 2 μB or less. Plain r²SCAN also gives moments, small or large, to many metals that have no magnetic order."], "caution": "Some of these results are doubtful; see the notes after them.", "values": {"magnetic_order": "antiferromagnetic", "kind_of_order_is_decided_in_this_method": false, "net_moment_μB_per_formula_unit": 0.0, "site_moments_μB": {"Eu1": [6.8, -6.8], "Eu2": [6.9, -6.9], "Co": [0.6, -0.6]}, "list_of_orders": [{"order": "the ground state's order (spins opposed in all of the Co–Co pairs at 4.38 Å, none at 5.05 Å, all of the Eu1–Eu2 pairs at 5.44 Å and none of the Co–Eu2 pairs at 4.24 Å)", "energy_meV_per_magnetic_atom": -4.7}, {"order": "spins opposed in all of the Eu1–Eu2 pairs at 5.44 Å (0.1 μB on Co)", "energy_meV_per_magnetic_atom": -4.5}, {"order": "spins opposed in all of the Co–Co pairs at 4.38 Å, all at 5.05 Å, half of the Eu1–Eu2 pairs at 5.44 Å and none of the Co–Eu2 pairs at 4.24 Å (0.2 μB on Co)", "energy_meV_per_magnetic_atom": -3.7}, {"order": "Co opposed to Eu (spins opposed in none of the Co–Co pairs at 4.38 Å, none at 5.05 Å, none of the Eu1–Eu2 pairs at 5.44 Å and all of the Co–Eu2 pairs at 4.24 Å) (0.3 μB on Co)", "energy_meV_per_magnetic_atom": 0}]}, "structure": {"cell": {"a": 14.743, "c": 4.378}, "sites": [["Eu", "2a", 0, 0, 0], ["Eu", "4g", 0.1757, 0.6757, 0], ["Co", "4g", 0.379, 0.879, 0], ["In", "2d", 0, 0.5, 0], ["In", "4h", 0.2963, 0.7963, 0.5], ["In", "8i", 0.07, 0.2108, 0], ["In", "8j", 0.0023, 0.3484, 0.5], ["In", "8j", 0.0817, 0.845, 0.5]], "relaxed_in": "r²SCAN", "starting_structure": "a measured one from the Crystallography Open Database"}, "ground_state": {"method": "r²SCAN", "program": "dft", "energy_above_hull_meV_per_atom": 3}, "notes_on_the_results": {"notes": ["By their coarse meshes of k-points, the list's energies can be several meV off.", "The magnetic order is undecided, since the lowest states are too close to rank with confidence. One of them has a net moment of 6.9 μB per formula unit, and the values are for another. Co spins are opposed in all of the Co–Co pairs at 4.38 Å and in none at 5.05 Å. Eu spins are opposed in all of the Eu1–Eu1 pairs at 4.38 Å and in all of the Eu2–Eu2 pairs at 4.38 Å.", "This is the lowest state found from 75 collinear starts. The list's distances and energies, per Eu or Co atom, are from rougher runs with fewer k-points, on the structure relaxed from parallel spins. With the full k-points, and relaxed only where that promised a gain, this state lies 7.0 meV per Eu or Co atom below parallel spins. Relaxing this order promised next to no gain, so its structure is the one to which the parallel start relaxed. The list leaves out further states, from −3.6 up."]}}